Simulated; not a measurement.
{"formula": "Ti6MnBi2", "space_group": "P-62m", "property": "magnetic ground state among collinear orders", "method": {"name": "r²SCAN", "program": "dft", "known_error": "On metals of V to Ni other than oxides and halides in our tests, it told rightly whether a magnet has a net moment or is an antiferromagnet in 82 of 96, made strong magnets' net moments 14% too large on average, and gave moments to 13 of 22 that have no magnetic order. Its competing phases and elements may have used any of our builds. Put on one zero, their energies agreed within 0.13 meV per atom in nine of ten, but about one magnetic run in fifty ended in another state."}, "notes": ["The moments are spins alone, and a site's is that within a sphere whose radius is about 0.4 of its atom's shortest bond.", "A label such as Ti1 counts that element's sites, in the structure's order.", "The values with spin–orbit coupling rest on a further run, with no atom moved and the spins started along c. All the others leave it out.", "Plain r²SCAN's moments in the antiferromagnetic metals that we tested were about right where the measured ones are large, but 1 to 2 μB too high where those are about 2 μB or less. Plain r²SCAN also gives moments, small or large, to many metals that have no magnetic order."], "caution": "Some of these results are doubtful; see the notes after them.", "structure": {"cell": {"a": 7.391, "c": 3.549}, "sites": [["Ti", "3f", 0.3753, 0, 0], ["Ti", "3g", 0.7661, 0, 0.5], ["Mn", "1a", 0, 0, 0], ["Bi", "2d", "1/3", "2/3", 0.5]], "relaxed_in": "r²SCAN", "starting_structure": "a calculated one from the Open Quantum Materials Database"}, "values": {"magnetic_order": "antiferromagnetic", "kind_of_order_is_decided_in_this_method": true, "net_moment_μB_per_formula_unit": 0.0, "site_moments_μB": {"Ti1": [0.18, -0.18, 0.13, -0.13], "Ti2": [0.09, -0.09, 0.06, -0.06], "Mn": [2.41, -2.41]}, "with_spin_orbit": {"sizes_of_spin_moments_μB": {"Ti": {"from": 0.07, "to": 0.19}, "Mn": 2.41}}, "without_it_on_the_same_k_points": {"sizes_of_spin_moments_μB": {"Ti": {"from": 0.06, "to": 0.18}, "Mn": 2.41}}, "list_of_orders": [{"order": "the ground state's order (spins opposed in none of the Mn–Mn pairs at 3.50 Å and 2/3 at 7.42 Å)", "energy_meV_per_magnetic_atom": -31}, {"order": "parallel spins", "energy_meV_per_magnetic_atom": 0}, {"order": "spins opposed in half of the Mn–Mn pairs at 3.50 Å and 2/3 at 7.42 Å", "energy_meV_per_magnetic_atom": 33}, {"order": "spins opposed in half of the Mn–Mn pairs at 3.50 Å and none at 7.42 Å", "energy_meV_per_magnetic_atom": 76}, {"order": "spins opposed in all of the Mn–Mn pairs at 3.50 Å and 2/3 at 7.42 Å", "energy_meV_per_magnetic_atom": 83}]}, "ground_state": {"method": "r²SCAN", "program": "dft", "energy_above_hull_meV_per_atom": 77}, "notes_on_the_results": {"notes": ["By their coarse meshes of k-points, the list's energies can be several meV off.", "Spins are parallel out to 7.10 Å, and opposed in 2/3 of the Mn–Mn pairs at 7.39 Å and in 2/3 at 8.20 Å. The spins form alternating (100) layers, 6.4 Å apart.", "This is the lowest state found from 11 collinear starts. The list's distances and energies, per Mn, are from rougher runs with fewer k-points, on the structure relaxed from parallel spins. With the two compared states relaxed and with the full k-points, this state lies 40 meV per Mn below parallel spins. The list leaves out further states, from +122 up.", "By our own fit to the orders' energies, the couplings compete. So a non-collinear order, which this search leaves out, may be lower.", "In its magnetic order, a distortion shifts atoms by up to 0.01 Å, which is averaged out in the structure that is given."]}}